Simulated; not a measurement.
{"series": "The ions of RuClₙ(NH2), in the gas", "what_changes": "the number of Cl ligands, n", "about": "These values are gathered from the members' own records, and the series may have further members that aren't given here. A pair of members is compared in the methods that have both. The methods disagree on it if two put it in opposite orders, each by more than any stated margin, and it's otherwise too close to tell if one is within that margin. Signs are counted likewise. A percentage is null where the mean size is within the margin. Agreement between methods doesn't show that they're right.", "quantities": [{"quantity": "the vertical ionisation energy, in eV", "methods_and_checks": ["Single points in PySCF, in a triple-zeta basis with diffuse functions (quadruple zeta for CCSD(T)), on ωB97X-D3(BJ) structures, with a shared spin–orbit shift and, unless the value is vertical, zero-point energy. A member may never have been made. The check that follows covers only the members that are marked as within it. On 24 measured vertical ionisation energies of transition metals' compounds (d⁰ and d¹⁰ halides and oxides, metallocenes and two carbonyls), ωB97M-V is off by a mean of 0.22 eV (2.3%), which passes the limit of 5% that was set beforehand, as do its trends."], "members": [{"member": "Ru(NH2)", "ωB97M-V": 7.29, "PBE0-D3(BJ)": 7.24, "r²SCAN-D4": 7.24, "B2GP-PLYP-D3(BJ)": 7.24, "CCSD(T)": 7.26}, {"member": "RuCl(NH2)", "note": "In ωB97M-V, RuCl(NH2)⁺ at the neutral's structure is a mixture of spins (⟨S²⟩ is 4.25, against 3.75 for a pure quartet), and no energy is corrected for that.", "ωB97M-V": 8.84, "PBE0-D3(BJ)": 8.7, "r²SCAN-D4": 8.52, "B2GP-PLYP-D3(BJ)": 8.93, "CCSD(T)": 8.8}, {"member": "RuCl2(NH2)", "note": "In the reference determinant of B2GP-PLYP-D3(BJ), RuCl2(NH2)⁺ at the neutral's structure is a mixture of spins (⟨S²⟩ is 2.34, against 2.00 for a pure triplet), which makes B2GP-PLYP-D3(BJ) less sure.", "ωB97M-V": 8.87, "PBE0-D3(BJ)": 8.59, "r²SCAN-D4": 8.32, "B2GP-PLYP-D3(BJ)": 8.86, "CCSD(T)": 8.66}, {"member": "RuCl3(NH2)", "note": "In the reference determinant of B2GP-PLYP-D3(BJ), RuCl3(NH2)⁺ at the neutral's structure is a mixture of spins (⟨S²⟩ is 0.99, against 0.75 for a pure doublet), which makes B2GP-PLYP-D3(BJ) less sure.", "ωB97M-V": 9.24, "PBE0-D3(BJ)": 8.91, "r²SCAN-D4": 8.56, "B2GP-PLYP-D3(BJ)": 9.01, "CCSD(T)": 8.96}], "agreement": {"margin": 0.05, "all methods": {"on_each_member's_sign": {"agree": 4, "disagree": 0}, "on_each_pair's_order": {"agree": 4, "disagree": 0, "too_close_to_tell": 2}}, "PBE0-D3(BJ) against ωB97M-V": {"on_each_member's_sign": {"agree": 4, "disagree": 0}, "on_each_pair's_order": {"agree": 5, "disagree": 0, "too_close_to_tell": 1}, "mean_difference": -0.2, "mean_absolute_difference_as_percent_of_the_mean_size": 2.3, "mean_absolute_difference_in_changes_between_members_as_percent_of_their_mean_size": 16.7}, "r²SCAN-D4 against ωB97M-V": {"on_each_member's_sign": {"agree": 4, "disagree": 0}, "on_each_pair's_order": {"agree": 4, "disagree": 0, "too_close_to_tell": 2}, "mean_difference": -0.4, "mean_absolute_difference_as_percent_of_the_mean_size": 4.7, "mean_absolute_difference_in_changes_between_members_as_percent_of_their_mean_size": 36.1}, "B2GP-PLYP-D3(BJ) against ωB97M-V": {"on_each_member's_sign": {"agree": 4, "disagree": 0}, "on_each_pair's_order": {"agree": 5, "disagree": 0, "too_close_to_tell": 1}, "mean_difference": -0.05, "mean_absolute_difference_as_percent_of_the_mean_size": 1.1, "mean_absolute_difference_in_changes_between_members_as_percent_of_their_mean_size": 17.0}, "CCSD(T) against ωB97M-V": {"on_each_member's_sign": {"agree": 4, "disagree": 0}, "on_each_pair's_order": {"agree": 5, "disagree": 0, "too_close_to_tell": 1}, "mean_difference": -0.14, "mean_absolute_difference_as_percent_of_the_mean_size": 1.6, "mean_absolute_difference_in_changes_between_members_as_percent_of_their_mean_size": 15.6}}}, {"quantity": "the adiabatic ionisation energy, in eV", "methods_and_checks": ["Single points in PySCF, in a triple-zeta basis with diffuse functions (quadruple zeta for CCSD(T)), on ωB97X-D3(BJ) structures, with a shared spin–orbit shift and, unless the value is vertical, zero-point energy. A member may never have been made. Each ion has the lowest form that any start reached. Other isomers weren't searched for, and may lie lower. The check that follows covers only the members that are marked as within it. On 23 measured adiabatic ionisation energies of transition metals' compounds (small oxides, carbonyls, Cp compounds and three monofluorides), ωB97M-V is off by a mean of 0.22 eV (2.9%), which passes the limit of 5% that was set beforehand, as do its trends."], "members": [{"member": "Ru(NH2)", "ωB97M-V": 7.3, "PBE0-D3(BJ)": 7.25, "r²SCAN-D4": 7.26, "B2GP-PLYP-D3(BJ)": 7.25, "CCSD(T)": 7.27}, {"member": "RuCl(NH2)", "ωB97M-V": 8.52, "PBE0-D3(BJ)": 8.39, "r²SCAN-D4": 8.24, "B2GP-PLYP-D3(BJ)": 8.54, "CCSD(T)": 8.46}, {"member": "RuCl2(NH2)", "note": "In the reference determinant of B2GP-PLYP-D3(BJ), RuCl2(NH2)⁺ is a mixture of spins (⟨S²⟩ is 2.30, against 2.00 for a pure triplet), which makes B2GP-PLYP-D3(BJ) less sure.", "ωB97M-V": 8.76, "PBE0-D3(BJ)": 8.48, "r²SCAN-D4": 8.24, "B2GP-PLYP-D3(BJ)": 8.72, "CCSD(T)": 8.58}, {"member": "RuCl3(NH2)", "ωB97M-V": 9.11, "PBE0-D3(BJ)": 8.77, "r²SCAN-D4": 8.48, "B2GP-PLYP-D3(BJ)": 8.79, "CCSD(T)": 8.9}], "agreement": {"margin": 0.05, "all methods": {"on_each_member's_sign": {"agree": 4, "disagree": 0}, "on_each_pair's_order": {"agree": 5, "disagree": 0, "too_close_to_tell": 1}}, "PBE0-D3(BJ) against ωB97M-V": {"on_each_member's_sign": {"agree": 4, "disagree": 0}, "on_each_pair's_order": {"agree": 6, "disagree": 0}, "mean_difference": -0.2, "mean_absolute_difference_as_percent_of_the_mean_size": 2.4, "mean_absolute_difference_in_changes_between_members_as_percent_of_their_mean_size": 18.0}, "r²SCAN-D4 against ωB97M-V": {"on_each_member's_sign": {"agree": 4, "disagree": 0}, "on_each_pair's_order": {"agree": 5, "disagree": 0, "too_close_to_tell": 1}, "mean_difference": -0.367, "mean_absolute_difference_as_percent_of_the_mean_size": 4.4, "mean_absolute_difference_in_changes_between_members_as_percent_of_their_mean_size": 35.4}, "B2GP-PLYP-D3(BJ) against ωB97M-V": {"on_each_member's_sign": {"agree": 4, "disagree": 0}, "on_each_pair's_order": {"agree": 6, "disagree": 0}, "mean_difference": -0.0975, "mean_absolute_difference_as_percent_of_the_mean_size": 1.3, "mean_absolute_difference_in_changes_between_members_as_percent_of_their_mean_size": 18.2}, "CCSD(T) against ωB97M-V": {"on_each_member's_sign": {"agree": 4, "disagree": 0}, "on_each_pair's_order": {"agree": 6, "disagree": 0}, "mean_difference": -0.12, "mean_absolute_difference_as_percent_of_the_mean_size": 1.4, "mean_absolute_difference_in_changes_between_members_as_percent_of_their_mean_size": 11.6}}}, {"quantity": "the adiabatic electron affinity, in eV", "methods_and_checks": ["Single points in PySCF, in a triple-zeta basis with diffuse functions (quadruple zeta for CCSD(T)), on ωB97X-D3(BJ) structures, with a shared spin–orbit shift and, unless the value is vertical, zero-point energy. A member may never have been made. Each ion has the lowest form that any start reached. Other isomers weren't searched for, and may lie lower. The check that follows covers only the members that are marked as within it. On 36 measured adiabatic electron affinities of transition metals' compounds (mostly oxides and carbonyls, with only two halides), ωB97M-V is off by a mean of 0.20 eV (9.8%), which passes the limit of 12% that was set beforehand, as do its trends."], "members": [{"member": "Ru(NH2)", "note": "The methods disagree on the spin of Ru(NH2)⁻: the quintet is lower in B2GP-PLYP-D3(BJ), by up to 0.04 eV. The relaxed Ru(NH2)⁻ is taken as the triplet in every method. In ωB97M-V, Ru(NH2)⁻ is a mixture of spins (⟨S²⟩ is 2.43, against 2.00 for a pure triplet), and no energy is corrected for that.", "ωB97M-V": 0.73, "PBE0-D3(BJ)": 0.71, "r²SCAN-D4": 0.83, "B2GP-PLYP-D3(BJ)": 0.69, "CCSD(T)": 0.91}, {"member": "RuCl(NH2)", "ωB97M-V": 1.95, "PBE0-D3(BJ)": 1.71, "r²SCAN-D4": 1.75, "B2GP-PLYP-D3(BJ)": 1.92, "CCSD(T)": 1.95}, {"member": "RuCl2(NH2)", "ωB97M-V": 2.66, "PBE0-D3(BJ)": 2.43, "r²SCAN-D4": 2.35, "B2GP-PLYP-D3(BJ)": 2.44, "CCSD(T)": 2.56}, {"member": "RuCl3(NH2)", "note": "The doublet of RuCl3(NH2)⁻ lies too close to its quartet to be sure of its spin.", "ωB97M-V": 3.43, "PBE0-D3(BJ)": 3.32, "r²SCAN-D4": 3.27, "B2GP-PLYP-D3(BJ)": 3.13, "CCSD(T)": 3.4}], "agreement": {"margin": 0.05, "all methods": {"on_each_member's_sign": {"agree": 4, "disagree": 0}, "on_each_pair's_order": {"agree": 6, "disagree": 0}}, "PBE0-D3(BJ) against ωB97M-V": {"on_each_member's_sign": {"agree": 4, "disagree": 0}, "on_each_pair's_order": {"agree": 6, "disagree": 0}, "mean_difference": -0.15, "mean_absolute_difference_as_percent_of_the_mean_size": 6.8, "mean_absolute_difference_in_changes_between_members_as_percent_of_their_mean_size": 8.9}, "r²SCAN-D4 against ωB97M-V": {"on_each_member's_sign": {"agree": 4, "disagree": 0}, "on_each_pair's_order": {"agree": 6, "disagree": 0}, "mean_difference": -0.143, "mean_absolute_difference_as_percent_of_the_mean_size": 8.8, "mean_absolute_difference_in_changes_between_members_as_percent_of_their_mean_size": 14.4}, "B2GP-PLYP-D3(BJ) against ωB97M-V": {"on_each_member's_sign": {"agree": 4, "disagree": 0}, "on_each_pair's_order": {"agree": 6, "disagree": 0}, "mean_difference": -0.148, "mean_absolute_difference_as_percent_of_the_mean_size": 6.7, "mean_absolute_difference_in_changes_between_members_as_percent_of_their_mean_size": 11.2}, "CCSD(T) against ωB97M-V": {"on_each_member's_sign": {"agree": 4, "disagree": 0}, "on_each_pair's_order": {"agree": 6, "disagree": 0}, "mean_difference": 0.0125, "mean_absolute_difference_as_percent_of_the_mean_size": 3.5, "mean_absolute_difference_in_changes_between_members_as_percent_of_their_mean_size": 9.9}}}, {"quantity": "the peak of the total cross section for ionisation by electrons, in Å²", "methods_and_checks": ["The binary-encounter-Bethe (BEB) model, on PySCF's Hartree–Fock orbitals with its threshold moved to DFT's ionisation energy, or on G₀W₀'s levels from ωB97X-D3(BJ). Both have core potentials beyond Ne. On 1 measured peak cross section of a transition metal's compound, BEB on Hartree–Fock's levels is off by 0.30 Å² (2.0%), but that is too few to judge."], "members": [{"member": "Ru(NH2)", "BEB on Hartree–Fock's levels": 9.9, "BEB on G₀W₀'s levels": 11.6}, {"member": "RuCl(NH2)", "BEB on Hartree–Fock's levels": 10.6, "BEB on G₀W₀'s levels": 12.6}, {"member": "RuCl2(NH2)", "BEB on Hartree–Fock's levels": 13.2, "BEB on G₀W₀'s levels": 15.9}, {"member": "RuCl3(NH2)", "BEB on Hartree–Fock's levels": 16.0, "BEB on G₀W₀'s levels": 19.0}], "agreement": {"BEB on G₀W₀'s levels against BEB on Hartree–Fock's levels": {"on_each_member's_sign": {"agree": 4, "disagree": 0}, "on_each_pair's_order": {"agree": 6, "disagree": 0}, "mean_difference": 2.35, "mean_absolute_difference_as_percent_of_the_mean_size": 18.9, "mean_absolute_difference_in_changes_between_members_as_percent_of_their_mean_size": 22.0}}}, {"quantity": "the mean static electronic polarisability, in Å³", "methods_and_checks": ["ωB97M-V without its VV10 term, in PySCF, with all electrons in x2c-TZVPPall and diffuse functions. The polarisability is the electronic part alone, from the dipole in small static fields. The check that follows covers only the members that are marked as within it. On 16 measured polarisabilities (of hydrides, halides, three metallocenes and OsO4), ωB97M-V is off by a mean of 0.31 Å³ (3.6%), which passes the limit of 6% that was set beforehand, as do its trends."], "members": [{"member": "Ru(NH2)", "ωB97M-V": 8.2}, {"member": "RuCl(NH2)", "ωB97M-V": 9.72}, {"member": "RuCl2(NH2)", "ωB97M-V": 11.7}, {"member": "RuCl3(NH2)", "ωB97M-V": 14.3}]}]}